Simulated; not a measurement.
{"formula": "La2(CN2)3", "space_group": "C2/m", "property": "phonon spectrum", "method": {"name": "harmonic phonons by finite displacements in r²SCAN", "program": "The DFT code for the forces and phonopy 4.13 for the interpolation, with our own scripts for the force constants and sums", "known_error": "In our tests of r²SCAN on insulators without moments, the highest optical frequency at Γ, without any longitudinal shift, was typically 1.3% from the measured one (91 crystals) and the entropy at 298 K 1.2% (62), with nine in ten within about 6 and 4%, but one soft polar mode was 30% too low."}, "notes": ["The force constants are from frozen waves at 6 distinct wavevectors, on a superlattice that is at least 8 Å across.", "The LO–TO splitting is from Born charges and ε∞ found by perturbation theory with r²SCAN.", "The optical frequencies at Γ are without the shift of the longitudinal modes.", "On a superlattice under 10 Å across the displacements may be off by 5% or more, since it has few of the long waves on which they rest.", "The sums over the modes are given whether or not the crystal survives to each temperature, and leave out anharmonicity and thermal expansion.", "An instability between the calculated wavevectors could be missed, as could a weak one to a uniform strain.", "The Debye temperature is that of a Debye spectrum with the same mean frequency, and can lie far from the usual one, which rests on the sound waves.", "The dispersion's lines are in the reciprocal axes of the conventional cell, and run from Γ up to the wave that doubles the primitive cell. A point with * is interpolated, which is least sure for the lowest branches, and can make a real mode imaginary. At ζ = 0 the longitudinal modes have their shift for that direction. On a superlattice under 10 Å across, a low mode with * can be off by half or more, as one was in our test of HfVGe.", "Wavevectors q are in the reciprocal axes of the conventional cell.", "The remaining notes are on the crystal's structure and ground state.", "The gap in r²SCAN is typically 20 to 30% too narrow, by our tests."], "caution": "The crystal's structure or ground state is in some doubt; see the notes after the results.", "structure": {"cell": {"a": 15.159, "b": 4.085, "c": 5.368, "beta": 96.68}, "sites": [["La", "4i", 0.1352, 0, 0.5746], ["C", "2a", 0, 0, 0], ["C", "4i", 0.328, 0, 0.9052], ["N", "4i", 0.0103, 0, 0.2297], ["N", "4i", 0.3114, 0, 0.6735], ["N", "4i", 0.3415, 0, 0.1324]], "relaxed_in": "r²SCAN", "starting_structure": "a calculated one, made by putting other elements into a structure from the Materials Project or the Crystallography Open Database and relaxing it with the learned potential PET-OMat"}, "values": {"has_imaginary_modes": false, "highest_frequency_cm-1": 2225, "optical_frequencies_at_gamma_cm-1": [77, 79, 136, 153, 156, 160, 188, 202, 209, 216, 228, 243, 254, 257, 286, 286, 304, 343, 624, 638, 653, 667, 673, 696, 1314, 1319, 1338, 2019, 2036, 2063], "highest_longitudinal_frequency_at_gamma_cm-1": 2223, "frequencies_at_zone_boundary_cm-1": {"q = (1, 0, 0)": [39, 46, 52, 68, 108, 123, 137, 153, 177, 191, 202, 215, 216, 223, 244, 257, 282, 289, 300, 335, 369, 624, 652, 653, 667, 674, 704, 1313, 1320, 1338, 2014, 2056, 2056], "q = (0, 0, 1/2)": [46, 50, 82, 100, 118, 123, 172, 176, 179, 188, 228, 239, 241, 251, 258, 275, 278, 281, 284, 314, 370, 622, 636, 655, 668, 674, 689, 1308, 1312, 1334, 2042, 2072, 2225], "q = (1, 0, 1/2)": [54, 78, 96, 100, 106, 150, 151, 170, 176, 182, 231, 237, 243, 258, 263, 268, 273, 279, 282, 336, 354, 623, 642, 651, 667, 674, 689, 1308, 1312, 1333, 2024, 2150, 2156], "q = (1/2, 1/2, 0)": [56, 78, 90, 103, 140, 149, 169, 184, 191, 198, 205, 211, 216, 236, 253, 257, 268, 268, 294, 323, 353, 625, 643, 649, 672, 684, 698, 1315, 1315, 1337, 2016, 2048, 2048], "q = (1/2, 1/2, 1/2)": [81, 87, 94, 117, 122, 126, 141, 159, 182, 210, 217, 222, 246, 253, 254, 259, 262, 281, 282, 364, 405, 624, 644, 649, 671, 676, 690, 1310, 1311, 1332, 2048, 2052, 2075]}, "dispersion_cm-1": {"(ζ, 0, 0)": {"ζ = 0": [0, 0, 0, 77, 79, 136, 153, 160, 163, 202, 206, 209, 216, 232, 243, 254, 286, 286, 304, 328, 371, 624, 652, 653, 667, 673, 704, 1314, 1319, 1338, 2019, 2036, 2071], "ζ = 1/2*": [25, 26, 61, 71, 73, 136, 150, 153, 170, 196, 203, 212, 216, 228, 243, 255, 283, 288, 301, 332, 370, 624, 652, 653, 667, 674, 704, 1314, 1319, 1338, 2016, 2043, 2067], "ζ = 1": [39, 46, 52, 68, 108, 123, 137, 153, 177, 191, 202, 215, 216, 223, 244, 257, 282, 289, 300, 335, 369, 624, 652, 653, 667, 674, 704, 1313, 1320, 1338, 2014, 2056, 2056]}, "(0, ζ, 0)": {"ζ = 0": [0, 0, 0, 77, 79, 144, 153, 156, 160, 188, 202, 209, 228, 243, 254, 257, 284, 286, 304, 336, 343, 628, 638, 653, 673, 683, 696, 1314, 1319, 1338, 2019, 2036, 2063], "ζ = 1/2*": [57, 80, 89, 99, 143, 148, 175, 180, 187, 199, 202, 212, 218, 238, 247, 262, 267, 269, 294, 322, 353, 625, 643, 649, 672, 684, 698, 1315, 1315, 1337, 2016, 2048, 2048], "ζ = 1": [39, 46, 52, 68, 108, 123, 137, 153, 177, 191, 202, 215, 216, 223, 244, 257, 282, 289, 300, 335, 369, 624, 652, 653, 667, 674, 704, 1313, 1320, 1338, 2014, 2056, 2056]}, "(0, 0, ζ)": {"ζ = 0": [0, 0, 0, 77, 79, 136, 153, 160, 161, 189, 202, 209, 216, 243, 254, 257, 286, 286, 304, 331, 361, 624, 638, 653, 667, 673, 696, 1315, 1319, 1338, 2019, 2036, 2223], "ζ = 1/4*": [30, 31, 80, 108, 116, 123, 145, 167, 168, 188, 218, 223, 234, 245, 257, 272, 272, 284, 291, 326, 362, 623, 637, 654, 667, 674, 692, 1312, 1315, 1336, 2030, 2055, 2224], "ζ = 1/2": [46, 50, 82, 100, 118, 123, 172, 176, 179, 188, 228, 239, 241, 251, 258, 275, 278, 281, 284, 314, 370, 622, 636, 655, 668, 674, 689, 1308, 1312, 1334, 2042, 2072, 2225]}}, "density_of_states": {"bin_width_cm-1": 200, "percent_of_modes": [30, 34, 0, 18, 0, 0, 9, 0, 0, 0, 9, 0]}, "mean_frequency_cm-1": 556, "mean_frequency_by_element_cm-1": {"La": 128, "C": 852, "N": 552}, "debye_temperature_of_the_mean_frequency_K": 1068, "widest_gap_cm-1": 676, "branch_groups": [{"branches": 19, "range_cm-1": [0, 304], "kinetic_energy_percent": {"N": 56, "La": 31, "C": 13}}, {"branches": 2, "range_cm-1": [314, 405], "kinetic_energy_percent": {"N": 76, "C": 19}}, {"branches": 1, "range_cm-1": [622, 628], "kinetic_energy_percent": {"C": 68, "N": 32}}, {"branches": 2, "range_cm-1": [637, 655], "kinetic_energy_percent": {"C": 67, "N": 33}}, {"branches": 3, "range_cm-1": [667, 704], "kinetic_energy_percent": {"C": 64, "N": 36}}, {"branches": 2, "range_cm-1": [1308, 1320], "kinetic_energy_percent": {"N": 99}}, {"branches": 1, "range_cm-1": [1332, 1338], "kinetic_energy_percent": {"N": 100}}, {"branches": 3, "range_cm-1": [2014, 2225], "kinetic_energy_percent": {"C": 71, "N": 29}}], "zero_point_energy_meV_per_atom": 103.5, "vibrational_free_energy_meV_per_atom": {"50 K": 103, "100 K": 101, "200 K": 91, "298 K": 75, "600 K": -9, "1000 K": -169}, "vibrational_entropy_J_per_K_mol_atoms": {"50 K": 1.6, "100 K": 5.6, "200 K": 13.4, "298 K": 19.6, "600 K": 32.7, "1000 K": 43.8}, "isochoric_heat_capacity_J_per_K_mol_atoms": {"50 K": 3.3, "100 K": 8.5, "200 K": 14.0, "298 K": 16.8, "600 K": 20.7, "1000 K": 22.8}, "isochoric_specific_heat_at_298_K_J_per_g_K": 0.463, "mean_on_site_force_constant_N_per_m": {"La": 168, "C": 865, "N": 483}, "rms_displacement_along_one_axis_at_298_K_Å": {"La": 0.082, "C": 0.096, "N": 0.111}, "rms_displacement_along_one_axis_at_0_K_Å": {"La": 0.035, "C": 0.059, "N": 0.066}, "rms_displacement_by_axis_at_298_K_Å": {"La": {"a": 0.083, "b": 0.082, "c": 0.08}, "C": {"a": 0.099, "b": 0.109, "c": 0.079}, "N": {"a": 0.12, "b": 0.128, "c": 0.082}}}, "measured": ["Measured on La2(CN2)3 (C2/c): highest zone-centre phonon 2029 cm⁻¹ (powder, FT-IR in KBr pellet)."], "ground_state": {"method": "r²SCAN", "program": "dft", "energy_above_hull_meV_per_atom": 0, "magnetic_order": "none"}, "notes_on_the_results": {"notes": ["The zone's boundary is listed only where a wave doubles the cell. The softest mode there has 80% of its kinetic energy on La and 14% on N, and moves the atoms mostly along b.", "The remaining notes are on the crystal's structure and ground state.", "Learned potentials relaxed some other structures of this formula and put them higher, and DFT didn't calculate them, so one may still be lower."]}, "run_times": {"this_property": ["r²SCAN single point, 25 runs (11 atoms, 120 k-points): 10 to 19 s each on 4 vCPUs (AMD EPYC), summing to 7.1 min.", "r²SCAN single point, 74 runs (22 atoms, 60 k-points): 8 to 16 s each on 16 vCPUs (AMD EPYC), summing to 14 min.", "r²SCAN DFPT permittivity and Born charges with their ground state (11 atoms, 64 k-points, further k-points of its own for the field's response): 51 s on 4 vCPUs (Intel Xeon Platinum 8375C).", "phonopy, phonon spectrum and thermal properties from given force constants (11 atoms): 4 s on 4 vCPUs (AMD EPYC).", "phonopy, phonon density of states from given force constants (11 atoms): 3 s on 4 vCPUs (AMD EPYC).", "phonopy, phonon dispersion from given force constants (11 atoms): 2 s on 4 vCPUs (AMD EPYC).", "Together these used 4.3 vCPU-hours."]}}